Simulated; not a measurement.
{"formula": "Mg5Ag6Au", "space_group": "Immm", "property": "Mössbauer parameters", "of": {"nucleus": "197Au"}, "method": {"name": "r²SCAN", "program": "dft", "known_error": "Those of linear gold(I) were 11 to 38% too small, and those of square-planar gold(III) up to 1.9 mm/s off, most of all where the measured one is near zero."}, "notes": ["Spin–orbit coupling is left out, which can move the gradients at and beside Au. In our tests it moved some heavy elements' by next to nothing, and Bi's in Bi₂Se₃ by over half."], "structure": {"cell": {"a": 4.517, "b": 6.96, "c": 13.526}, "sites": [["Mg", "2a", 0, 0, 0], ["Mg", "4i", 0, 0, 0.3425], ["Mg", "4j", 0.5, 0, 0.1709], ["Ag", "4h", 0, 0.2642, 0.5], ["Ag", "8l", 0, 0.2434, 0.168], ["Au", "2d", 0.5, 0, 0.5]], "relaxed_in": "r²SCAN", "starting_structure": "a calculated one from the Alexandria database"}, "values": {"sites": {"Au": {"isomer_shift_mm_per_s": null, "quadrupole_splitting_mm_per_s": 0.28, "Vzz_1e21_V_per_m2": 2.52, "asymmetry": 0.44, "Vzz_axis": "along a"}}}, "ground_state": {"method": "r²SCAN", "program": "dft", "energy_above_hull_meV_per_atom": 56, "magnetic_order": "none"}, "notes_on_the_results": {"notes": ["The parameters are for atoms at rest. Velocities are for the γ ray of 77.3 keV. The splitting has the sign of eQVzz, for the ground level's tabulated quadrupole moment Q of +547 mb (Stone, IAEA, INDC(NDS)-0833, 2021).", "At Au the isomer shift comes out as +1.42 mm/s.", "At Au, a coarser mesh of k-points changes the quadrupole splitting by 0.04 mm/s.", "By Löwdin's projections in the DFT code, Au's d orbitals hold 9.81 electrons, and dxy + dx²−y² − (dxz + dyz)/2 − dz² is 0.00, with z along the axis of Vzz. These counts move charge from anions to cations, so they compare only between sites with like neighbours, and to about 0.03 electron. A positive imbalance makes Vzz more positive, but uneven p orbitals, which aren't counted, often outweigh it.", "The isomer shift is against a source in Pt, from the density at the nucleus by a straight line that is fitted to the measured shifts of 12 sites. It misses those by nearly a fifth of their range, so the shift isn't given as a value."]}, "run_times": {"this_property": ["r²SCAN single point with electric field gradients (12 atoms, 960 k-points): 3.6 min on 4 vCPUs (Intel Xeon).", "r²SCAN single point with electric field gradients on a coarser k-mesh as a check (12 atoms, 432 k-points): 60 s on 4 vCPUs (Intel Xeon).", "r²SCAN single point (12 atoms, 432 k-points): 22 s on 16 vCPUs (Intel Xeon).", "Together these used 24 vCPU-minutes."]}}